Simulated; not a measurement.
{"formula": "Al2SiO5", "space_group": "Pnma", "property": "point defect", "of": {"defect": "interstitial H"}, "method": {"name": "r²SCAN supercell at one k-point, searched from several starting structures in PBEsol, corrected for its size, and set against HSE06's band edges", "program": "VASP 6.6.1, with our DFT code for the band edges and the permittivity, and pydefect 0.10.1 for the correction", "known_error": "Hydrogen's levels were 0.07 eV from measured ones on average in eight semiconductors, though in wide gaps it came out deep where a shallow state is also seen; formation energies were 0.5 eV off for Schottky and Frenkel pairs, nearly all in halides, and a like calculation of neutral oxygen vacancies was 0.8 eV off."}, "notes": ["Charges from +1 to −1 were calculated, in a supercell of 64 atoms whose images lie 9.5 Å apart. There, at one mean-value k-point, away from Γ, VASP relaxed eleven defect structures with PBEsol, and then, with r²SCAN, the best at each charge that the defect held. A relaxation stops, often at its first step in the second functional, once it is predicted to gain under 4 meV more in the first or 8 meV in the second, and that gain is counted. One that runs out of steps may have up to 50 meV left. The size correction (after Kumagai and Oba) uses a static permittivity of 6.5 to 7.5 by axis.", "Only its likeliest places were calculated, so a lower one may have been missed. Only the nearest neighbours are listed, so longer bonds may be left out. HSE06 often makes so wide a gap too narrow, by a few tenths of an eV or, in the widest, by over 2 eV, so levels may lie further from one edge or both than is given, and one just inside the true gap may be missed. The edges' error also passes into the formation energies of charged states, and of those with a shallow or localised carrier.", "The remaining notes are on the crystal's structure and ground state.", "The gap in r²SCAN is typically 20 to 30% too narrow, by our tests."], "caution": "Some of these results are doubtful; see the notes after them.", "structure": {"cell": {"a": 7.68, "b": 5.767, "c": 7.499}, "sites": [["Al", "4a", 0, 0, 0], ["Al", "4c", 0.1549, 0.25, 0.3575], ["Si", "4c", 0.3403, 0.25, 0.8464], ["O", "4c", 0.0017, 0.25, 0.5231], ["O", "4c", 0.0665, 0.25, 0.1431], ["O", "4c", 0.4091, 0.25, 0.6399], ["O", "8d", 0.2227, 0.0143, 0.8742]], "relaxed_in": "r²SCAN", "starting_structure": "a measured one from the Crystallography Open Database"}, "values": {"host_band_gap_eV": 7.07, "stable_charges": [1, -1], "transition_levels": [{"charges": "+1/-1", "above_valence_band_eV": 4.52, "below_conduction_band_eV": 2.55}], "formation_energy_with_fermi_level_at_valence_band_top_eV": {"+1": -1.79, "0": 3.57, "-1": 7.25}, "formation_energy_with_fermi_level_in_mid_gap_eV": 1.74, "growth_for_these_energies": {"favours_the_defect": "most", "chemical_potentials_from_elements_at_0_K_eV": {"H": -0.71}, "in_equilibrium_with": ["H₂ gas at 1000 K and 1 bar"]}}, "ground_state": {"method": "r²SCAN", "program": "our DFT code", "energy_above_hull_meV_per_atom": 0, "magnetic_order": "none"}, "notes_on_the_results": {"notes": ["Aligned by the mean electrostatic potential, HSE06's valence-band top lies 0.90 eV below r²SCAN's, and its conduction-band bottom 0.20 eV above r²SCAN's, whose gap is 5.97 eV with the supercell's settings. Unless it is said below, a deep level stays put while those edges move, so its depth changes by that edge's shift.", "The level (+1/−1) takes more than one electron at once (negative U), and there the charge 0 lies 0.84 eV higher.", "At a charge of +1, it has 1 O at 0.99 Å. At a charge of −1, it has 1 Si at 1.59 Å and 1 Al at 1.75 Å.", "H₂ is taken as no richer than at 1000 K and 1 bar, and all else is at 0 K. Steam and hydrogen's other gaseous compounds are counted only as solids at 0 K, so in a crystal that hydrogen reduces easily the true formation energy is higher. With the Fermi level less than 1.79 eV above the valence-band top its energy is below zero, so it would form until it had pushed the Fermi level back.", "Another form of this crystal is 5 meV per atom lower, so this one may be unstable to a distortion that this supercell can't hold."]}, "run_times": {"this_property": ["Our DFT code, r²SCAN single point (32 atoms, 36 k-points): 11 s on 4 vCPUs (AMD EPYC).", "Our DFT code, HSE06 single point with band energies (32 atoms, 16 k-points, bands at 2 k-points): 62 s on 16 vCPUs (AMD EPYC).", "Our DFT code, r²SCAN single point with band energies (32 atoms, 54 k-points, bands at 4 k-points): 15 s on 4 vCPUs (AMD EPYC).", "Our DFT code, r²SCAN DFPT Γ-point phonons, permittivity and Born charges with their ground state (32 atoms, 36 k-points, further k-points of its own for the field's response): 47 s on 16 vCPUs (AMD EPYC).", "pydefect, finite-size charge corrections, 11 runs: 1 to 2 s each on 4 vCPUs (Intel Xeon), summing to 20 s.", "Its runs, timed or not, include those on the perfect crystal, and any on an element, but not those behind its hull of competing phases."]}}